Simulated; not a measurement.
{"formula": "NaEuCoH6", "space_group": "F-43m", "property": "electric field gradients and quadrupole couplings", "method": {"name": "r²SCAN", "program": "dft", "known_error": "In our tests on 74 crystals, none a known magnet or with a U, 83 quadrupole couplings lay typically 10% from the measured ones, but small ones can be far off, and in four salts with nearly degenerate d orbitals Fe's Mössbauer splittings were mostly 1.6 to 3 times too large."}, "notes": ["The gradients are for atoms at rest. Vzz is the tensor's principal value of largest size. A coupling is the size of eQVzz/h, for the isotope's tabulated quadrupole moment Q (Stone, IAEA, INDC(NDS)-0833, 2021).", "Spin–orbit coupling is left out, which can move the gradients at and beside Eu. In our tests it moved some heavy elements' by next to nothing, and Bi's in Bi₂Se₃ by over half.", "The gradients are those of the magnetic state, whose order, uneven filling of the orbitals or slight distortion can give a site a gradient or an asymmetry that the structure's symmetry forbids. Where it makes a site's atoms differ, the largest is given. An NQR line leaves out the hyperfine field of that order, which would split it.", "Our tests had no ²H.", "The remaining notes are on the crystal's structure and ground state.", "r²SCAN can make the volume of a compound of divalent Eu 5% too small.", "r²SCAN can choose the wrong magnetic order in a metal."], "caution": "The crystal's structure or ground state is in some doubt; see the notes after the results.", "values": {"sites": {"Na": {"Vzz_1e21_V_per_m2": 0.0}, "Eu": {"Vzz_1e21_V_per_m2": 0.0}, "Co": {"Vzz_1e21_V_per_m2": 0.0}, "H": {"Vzz_1e21_V_per_m2": 0.9, "asymmetry": 0.28, "Vzz_axis": "along ⟨100⟩ (towards a neighbouring Co)", "isotope": "2H", "quadrupole_coupling_size_MHz": 0.062, "highest_NQR_line_MHz": 0.051}}}, "structure": {"cell": {"a": 7.095}, "sites": [["Na", "4a", 0, 0, 0], ["Eu", "4b", 0.5, 0.5, 0.5], ["Co", "4c", 0.25, 0.25, 0.25], ["H", "24g", 0.032, 0.25, 0.25]], "relaxed_in": "r²SCAN", "starting_structure": "a calculated one, made by putting other elements into a structure from the Materials Project or the Crystallography Open Database and relaxing it with the learned potential PET-OMat"}, "ground_state": {"method": "r²SCAN", "program": "dft", "energy_above_hull_meV_per_atom": 0, "magnetic_order": "ferromagnetic"}, "notes_on_the_results": {"notes": ["The remaining notes are on the crystal's structure and ground state.", "r²SCAN puts europium's filled 4f states too high, which often closes a gap, and then makes its magnetic order unreliable. In that functional the crystal's electrons nearly fill whole bands, so the real one may well be a semiconductor."]}, "run_times": {"this_property": ["r²SCAN single point with electric field gradients (9 atoms, 16×16×16 k-mesh, spin-polarised): 23 s on 16 vCPUs (AMD EPYC).", "r²SCAN single point with electric field gradients (9 atoms, 13×13×13 k-mesh, spin-polarised): 37 s on 4 vCPUs (Intel Xeon).", "Together these used 8.6 vCPU-minutes."]}}